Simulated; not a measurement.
{"formula": "YAuS2", "space_group": "P6_3/mmc", "property": "orbital make-up of the electronic states", "method": {"name": "r²SCAN+rVV10, with Löwdin's projections of the states", "program": "our DFT code", "known_error": "In our tests on 61 crystals, our DFT code and VASP agreed within 0.05 eV on a centre and 1 point on a share nine times in ten, but another choice of orbitals often changes a share by 10 to 60% of itself, and typically moves a centre by 0.1 eV, or by 0.3 for an early metal's d and 0.7 for a metal's p."}, "notes": ["Our DFT code projects the states on free atoms' orbitals, made orthogonal by Löwdin's method, and our own script averages over energy, so counts and shares are approximate.", "A shell's centre is the mean energy of the middle 80% of its filled states, over all its element's atoms, and its marks are the means around their 10% and 90% points. Its count includes its share of the bonds, so a formally empty shell has one too.", "Energies are from the valence-band top, and states are counted down to −12 eV, or −17 for Y 4d and S 3p. A shell may have gaps between its marks, so its centre is a mean and needn't be a level. Weight in a distant band can pull a mark far out, and the centre too.", "The shares of the highest filled and the lowest empty state are means over any states that are degenerate with them. Those within 0.3 eV can differ, since a flatter band nearby can outweigh that state.", "The rest of the states lies in shells that aren't named, such as most elements' outer s, or in no orbital, as between the atoms. Most metals' empty p shells aren't projected on, so their neighbours' counts and shares take in part of that weight.", "The d shell of Y is wide enough to take in part of the neighbours' states, so its weight in the filled states can be too high.", "These states are calculated without spin–orbit coupling, which would split Au 5d.", "The remaining notes are on the crystal's structure and ground state.", "The gap in r²SCAN+rVV10 is typically 20 to 30% too narrow, by our tests.", "With spin–orbit coupling a gap in r²SCAN+rVV10 is usually too narrow, so it needn't be nearer the real one than the gap without."], "caution": "The crystal's structure or ground state is in some doubt; see the notes after the results.", "values": {"filled_shells": {"Y 4d": {"electrons_per_atom": 1.7, "centre_eV": null, "lower_mark_eV": null, "upper_mark_eV": -1.1}, "Au 5d": {"electrons_per_atom": 9.6, "centre_eV": -2.47, "lower_mark_eV": -4.4, "upper_mark_eV": -1.1}, "S 3p": {"electrons_per_atom": 4.8, "centre_eV": -2.62, "lower_mark_eV": -4.8, "upper_mark_eV": -0.9}}, "shares_within_0.3_eV_of_the_valence_band_top_percent": {"S 3p": 71, "Au 5d": 23, "Y 4d": 4, "the rest": 2}, "shares_within_0.3_eV_of_the_conduction_band_bottom_percent": {"Y 4d": 65, "S 3p": 5, "Au 5d": 1, "the rest": 29}, "shares_of_the_highest_filled_state_percent": {"S 3p": 76, "Au 5d": 23, "the rest": 2}, "shares_of_the_lowest_empty_state_percent": {"Y 4d": 67, "S 3p": 2, "the rest": 31}}, "structure": {"cell": {"a": 4.061, "c": 14.715}, "sites": [["Y", "2a", 0, 0, 0], ["Au", "2c", "1/3", "2/3", 0.25], ["S", "4f", "1/3", "2/3", 0.0951]], "relaxed_in": "r²SCAN+rVV10", "starting_structure": "a calculated one, made by putting other elements into a structure from the Materials Project or the Crystallography Open Database and relaxing it with the learned potential PET-OMat"}, "ground_state": {"method": "r²SCAN+rVV10", "program": "our DFT code", "energy_above_hull_meV_per_atom": 79, "magnetic_order": "none"}, "notes_on_the_results": {"notes": ["Part of Y 4d lies far down, among the s bands, which pull its lower mark down to −12.0 eV, and can pull its centre too, which comes out at −3.68 eV, so neither is given as a value.", "The remaining notes are on the crystal's structure and ground state.", "Another structure of this formula, one built by analogy with a form of YCuS₂, in space group Pnma, lies 38 meV per atom below the crystal."]}, "run_times": {"this_property": ["Our DFT code, r²SCAN+rVV10 single point with density of states (8 atoms, 147 k-points, 1,024-point k-mesh for the density of states): 9 s on 16 vCPUs (AMD EPYC)."]}}